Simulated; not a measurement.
{"formula": "BaPd2In2", "space_group": "C2/m", "property": "electric field gradients and quadrupole couplings", "method": {"name": "r²SCAN", "program": "our DFT code", "known_error": "In our tests on 74 crystals, 83 quadrupole couplings of various elements lay typically 10% from the measured ones, and within 25% four times in five, though small ones can be far off."}, "notes": ["The gradients are for atoms at rest. Vzz is the tensor's principal value of largest size. A coupling is the size of eQVzz/h, for the isotope's tabulated quadrupole moment Q (Stone, IAEA, INDC(NDS)-0833, 2021).", "Spin–orbit coupling is left out, which can move the gradients at and beside In. In our tests it moved some heavy elements' by next to nothing, and Bi's in Bi₂Se₃ by over half.", "The gradient at Pd is what is left of large parts that cancel. In our repeats of gradients over 0.3 × 10²¹ V/m² that passed our other checks, our DFT code's and VASP's sizes differed by over a quarter at 3 of 36 sites of Pd and 12 of 55 of Pt."], "caution": "Some of these results are doubtful; see the notes after them.", "values": {"sites": {"Ba": {"Vzz_1e21_V_per_m2": -8.71, "asymmetry": 0.26, "isotope": "137Ba", "quadrupole_coupling_size_MHz": 49.7, "highest_NQR_line_MHz": 25.1}, "Pd": {"Vzz_1e21_V_per_m2": 9.72, "asymmetry": 0.53, "isotope": "105Pd", "quadrupole_coupling_size_MHz": 155, "highest_NQR_line_MHz": 44.3}, "In": {"Vzz_1e21_V_per_m2": 5.38, "asymmetry": 0.04, "Vzz_axis": "at 83° to its shortest bond (to Pd)", "isotope": "115In", "quadrupole_coupling_size_MHz": 100, "highest_NQR_line_MHz": 16.7}}}, "structure": {"cell": {"a": 6.79, "b": 7.183, "c": 5.863, "beta": 117.98}, "sites": [["Ba", "2a", 0, 0, 0], ["Pd", "4h", 0, 0.2033, 0.5], ["In", "4i", 0.3812, 0, 0.6973]], "relaxed_in": "r²SCAN", "starting_structure": "a calculated one from the Alexandria database"}, "ground_state": {"method": "r²SCAN", "program": "our DFT code", "energy_above_hull_meV_per_atom": 25, "magnetic_order": "none"}, "notes_on_the_results": {"notes": ["By Löwdin's projections, In's p orbital along the axis of Vzz holds 0.69 electrons, and the two across it 0.69 each on average. These counts move charge from anions to cations, so they compare only between sites with like neighbours, and to about 0.03 electron. In our tests an imbalance of under 0.2 electron followed the gradient poorly.", "At Ba and Pd, a coarser mesh of k-points may change the gradient by up to a quarter, or by 0.04 × 10²¹ V/m² where it is small.", "The remaining notes are on the crystal's structure and ground state.", "Another structure of this formula, one from Alexandria in space group P4/nmm, lies 8 meV per atom below the crystal."]}, "run_times": {"this_property": ["Our DFT code, r²SCAN single point with electric field gradients, 2 runs (5 atoms): 15 s (1,600 k-points) and 19 s (3,168 k-points) on 16 vCPUs (Intel Xeon).", "Our DFT code, r²SCAN single point (5 atoms, 704 k-points): 44 s on 4 vCPUs (Intel Xeon).", "Together these used 12 vCPU-minutes."]}}